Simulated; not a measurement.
{"title": "HF breaking the Si–O back bond of (*O)₃Si(SH), with H₂O as the proton's relay, on α-cristobalite SiO₂(101) with 4.9 single silanols per nm²", "sort": "cleavage of a back bond", "process": "chemical etching, by neutral molecules or atoms in a vacuum, with no ions, light or solvent", "equation": "(*O)₃Si(SH) + HF(g) + H₂O(g) → (*O)₂SiF(SH) + *OH + H₂O(g)", "notation": "A star marks an atom that is bound to the rest of the solid, a dot a dangling bond, and (g) one molecule or atom in the gas.", "surface": "α-cristobalite SiO₂(101) with 4.9 single silanols per nm². On the reacting Si atom, SH took the place of OH.", "molecules": ["HF, hydrogen fluoride", "H₂O, water"], "series": [{"series": "A molecule breaks one of a surface atom's bonds (the etchant: HF; the surface: α-cristobalite SiO₂(101) with 4.9 single silanols per nm²; the site: 1; the bond: to *O (a back bond); the atom's end groups: (SH); the atom's bonds to the solid: 3)", "what_changes": "the proton's relay", "here": "H₂O"}, {"series": "A molecule breaks one of a surface atom's bonds (the etchant: HF; the proton's relay: H₂O; the surface: α-cristobalite SiO₂(101) with 4.9 single silanols per nm²; the site: 1; the bond: to *O (a back bond); the atom's bonds to the solid: 3)", "what_changes": "the atom's end groups", "here": "(SH)"}, {"series": "A molecule breaks one of a surface atom's bonds (the etchant: HF; the proton's relay: H₂O; the atom's end groups: (SH); the atom's bonds to the solid: 3; the kind of bond: one to the solid)", "what_changes": "the surface and its site, and where an atom has unlike bonds the one that breaks", "here": "α-cristobalite SiO₂(101) with 4.9 single silanols per nm²; site 1; (*O)₃Si(SH); bond to *O (a back bond)"}], "method": {"slab": "The slab was cut from the bulk crystal, with two sheets of tetrahedra. Its lowest layers are held at the bulk's places, and their cut bonds are capped with H. Its top was annealed with the learned potential PET-MAD-S 1.6, and r²SCAN+rVV10 then chose among several forms. For this record DFT relaxed all but the 40 held atoms of the slab's 112 (Si₃₂H₁₆SO₆₃), in a periodic cell of 12.86 by 12.86 Å at 99° (1.63 nm²) that is 25 Å high. The cell's sides and the held atoms' places were set beforehand, with our DFT code, another plane-wave PAW code.", "dft": "Plane-wave PAW DFT in VASP 6.6.1, with a cutoff of 500 eV, the Γ point alone, Gaussian smearing of 0.01 eV and a dipole correction. Each gas is one molecule in a box, at the same cutoff. The PAW datasets are VASP's F_GW_new, H_GW, O_GW_new, S_h and Si, whose projectors are applied in real space on slabs. Structures were converged on r²SCAN+rVV10's own forces, to 0.03 eV/Å unless a doubt says otherwise, by our optimiser, in which a learned potential only chooses the next point. Each energy is then a single point from a fresh start, with its total moment held at a whole number. Where a closed shell on a slab had orbitals that polarise easily, or a narrow gap, a start with opposed moments was tried too, and a triplet if that won, if the gap was narrow or, in r²SCAN+rVV10, if one atom had filled and empty levels close together. A molecule with a small gap was tried at other total moments. Other methods began from r²SCAN+rVV10's moments, and on a slab kept an open shell's total. The lowest state is given, and that search can miss a lower one. The values in HSE06-D3(BJ), rev-vdW-DF2 and RPBE are such single points on r²SCAN+rVV10's structures, and not those methods' own minima or saddles. RPBE has no dispersion term, so can put a state that dispersion binds, as it does a large adsorbed molecule, far too high. Short launches in RPBE start each run, seed its spins, and print the charges of r²SCAN+rVV10's orbitals, which they then hold still. Their energies and forces, of which VASP can warn, aren't used. HSE06's exact exchange is on VASP's coarser grid (PRECFOCK = Fast), which by an estimate puts about 1% of such cases off by 0.02 to 0.05 eV, or over 10% of a small value.", "search": "Paths were searched with the potential PET-MAD (PET-MAD-S 1.6, learned from r²SCAN without spin), with D3(BJ) added. From 3 choices of reacting atoms it relaxed 172 poses with the bonds half made, tried to climb from 29 of them to saddles, and drove the bonds from 16 other starts, and found 21 paths, repeats included. 8 of the lowest paths were then tried in DFT. The record gives one that runs downhill from the gas if there is one, and otherwise the lowest, preferring those without side reactions. Each saddle has a negative curvature in DFT, and was followed down on both sides. A lower path, or another reaction altogether, may exist. Any barrier between the gas and the path's start wasn't searched for in DFT. Beside those counts, a second search from 40 new starts, with another learned potential, offered DFT two further paths. The lowest product was also sought by a second search, from new starts. Adsorbed forms were then sought again, by 236 relaxations on PET-MAD, this time also keeping those in which a proton passes to a base. DFT relaxed none of the new forms.", "clusters": "A value “on a cluster” is the slab's in HSE06-D3(BJ), plus the named method's less HSE06-D3(BJ)'s on H9FO4SSi2, which is cut from each structure around the reacting atoms, with H on its 5 cut bonds. A gas is its own cluster. Those runs are PySCF's, all-electron and scalar-relativistic (X2C), with density fitting and no counterpoise correction. The functionals are in x2c-TZVPPall with added diffuse functions, and the VV10 and rVV10 terms are evaluated on densities that were converged without them. CCSD(T) is on restricted Hartree–Fock orbitals in x2c-TZVPPall, with a frozen core, and without the empty natural orbitals that MP2 and HSE06 hardly fill. MP2 adds those orbitals and the step to x2c-QZVPPall with diffuse functions, without extrapolating. Whatever the cluster leaves out, such as most of a molecule's binding by dispersion, stays the hybrid's. As a test of the cut, the change from r²SCAN+rVV10 to HSE06-D3(BJ) in the barrier differs by 0.07 eV between cluster and slab, or 5% of that value. In six steps of deposition, ωB97M-V's values on a cluster lay a mean 0.07 eV (6%) from its values on the whole slab in our DFT code, mostly binding more, and 0.19 eV (25%) for one adsorption.", "zero_point_terms": "They are harmonic, from the vibrations of 12 atoms at and around the reacting bonds, with all the others held. DFT's are from central differences of 0.03 Å, which soften the turning of an X–H, so that a free H₂'s or HF's reads up to about 200i cm⁻¹. "}, "known_errors": ["Where 17 saddles from the same search were set against experiments, mostly for small molecules on silicon and metals, r²SCAN+rVV10's energy from the gas was off by 0.38 eV on average (70% of their mean size), and too low in 16. Against seven measured activation energies of eliminations from silanes, halodisilanes and germanes in the gas, r²SCAN+rVV10 with zero-point terms was off by 0.18 eV on average (8%), and missed our mark on the changes between like reactions (0.28 eV off, or about 100% of their mean size). On those molecules ωB97M-V (7%) and CCSD(T) (5%) met our marks. The highest step of one atom's removal didn't predict the measured activation energies of eight whole etches of Si and SiO₂, and missed our mark. Three of those, all by halogens or their atoms, had a stage for which no path to a stable product was found, and the other five were off by 0.8 eV on average (about 80%). These checks, and any counts of repeated searches, are from calculations in our DFT code, another code. The quickest 26 of 28 steps that were searched afresh in both codes had the same sort of outcome, though in one a search found only a part of the path. Their r²SCAN+rVV10 barriers and other energies differed by a mean 0.018 eV (under 2%), and by at most 0.05 eV but for two reaction energies (0.13 and 0.28 eV), whose searches probably found different products. The other 2 weren't compared.", "In a random 44 steps with a whole barrier, a harder search from another seed moved that by a mean 0.04 eV (3%), and lowered no highest saddle by over 0.05 eV, but in two it found only a barrier 0.3 or 0.5 eV (5 or 48%) higher. Of eight with a partial or stray path, it lowered one by 1.05 eV (75% of those barriers' mean). Of 11 with no barrier, it gave a saddle in one. ", "Energies are electronic ones, extrapolated to no smearing, with no zero-point, thermal or entropy terms and no spin–orbit coupling. They hold for this slab and coverage, and the slab's size wasn't varied for this case.", "A lower adsorbed form may still lie nearby. "], "reacting_bonds": {"mechanism_searched": "The reacting Si atom gains F, and the O atom from which it parts gains H. The proton goes by way of H₂O, which takes it and gives up one of its own.", "site_and_mechanism": "by a relay", "bonds_to_form": ["Si81–F113", "O115–H114", "O85–H116"], "bonds_to_break": ["F113–H114", "O115–H116", "Si81–O85"]}, "outcome": "Two saddles were found on the path. The step's largest rise is from the adsorbed complex to the products apart.", "values": [{"quantity": "barrier", "definition": "The energy of saddle 2 less that of the adsorbed complex. It's the path's largest rise from a minimum to a later saddle. The path itself starts 0.18 eV above the latter, and no barrier between those two was calculated. Each method takes its own largest such value, among the sound states that it calculated, so in CCSD(T) on a cluster it's from the adsorbed complex to saddle 1.", "eV": {"r²SCAN+rVV10": 1.47, "CCSD(T) on a cluster": 1.51, "HSE06-D3(BJ)": 1.51, "rev-vdW-DF2": 1.54, "RPBE": 1.66, "ωB97M-V on a cluster": 1.41}}, {"quantity": "saddle's energy from the gas", "definition": "The energy of saddle 2 less that of the reactants apart. It's negative where the saddle lies below the gas's level. Each method takes its own largest such value, among the sound states that it calculated, so in CCSD(T) on a cluster it's from the reactants apart to saddle 1.", "eV": {"r²SCAN+rVV10": 0.06, "CCSD(T) on a cluster": 0.32, "HSE06-D3(BJ)": 0.2, "rev-vdW-DF2": 0.22, "RPBE": 0.88, "ωB97M-V on a cluster": 0.16}}, {"quantity": "reverse barrier", "definition": "The energy of saddle 2 less that of the path's end. It's the largest such rise on the way back from the path's end. Each method takes its own largest such value, among the sound states that it calculated, so in CCSD(T) on a cluster and ωB97M-V on a cluster it's from the path's end to saddle 1.", "eV": {"r²SCAN+rVV10": 0.21, "CCSD(T) on a cluster": 0.27, "HSE06-D3(BJ)": 0.19, "rev-vdW-DF2": 0.15, "RPBE": 0.06, "ωB97M-V on a cluster": 0.19}}, {"quantity": "largest rise", "definition": "Each method's own largest rise from one state to a later one, between the reactants and the products, among the states that it calculated. In r²SCAN+rVV10 it's from the adsorbed complex to the products apart. In r²SCAN+rVV10 its surface after the step lies 0.90 eV above the lowest product found, so a better way to the gas may need up to that much less.", "eV": {"r²SCAN+rVV10": 1.82, "CCSD(T) on a cluster": 1.73, "HSE06-D3(BJ)": 1.83, "rev-vdW-DF2": 1.89, "RPBE": 1.81, "ωB97M-V on a cluster": 1.75}}, {"quantity": "adsorption energy", "definition": "The energy of the adsorbed complex less that of the reactants apart. It's negative where the gas binds, before it reacts. Only places near the reacting sites were searched.", "eV": {"r²SCAN+rVV10": -1.41, "CCSD(T) on a cluster": -1.19, "HSE06-D3(BJ)": -1.32, "rev-vdW-DF2": -1.32, "RPBE": -0.78, "ωB97M-V on a cluster": -1.25}}, {"quantity": "reaction energy", "definition": "The energy of the products apart less that of the reactants apart. It's negative where the step releases energy. The surface after was relaxed from this path's end, and may not be in its lowest form.", "eV": {"r²SCAN+rVV10": 0.41, "CCSD(T) on a cluster": 0.54, "HSE06-D3(BJ)": 0.51, "rev-vdW-DF2": 0.57, "RPBE": 1.03, "ωB97M-V on a cluster": 0.5}}, {"quantity": "reaction energy to the lowest product found", "definition": "The same equation's energy, to the lowest product of a separate search over sites and conformers, which a learned potential proposed and DFT relaxed. No path to that product was calculated. This case's series take this value. Its route or site: by a relay. In it O57 is bonded to H116 and Si53; Si81 is bonded to F113, O85, O78 and S111; F113 is bonded to Si81; H116 is bonded to O57.", "eV": {"r²SCAN+rVV10": -0.49, "HSE06-D3(BJ)": -0.33, "rev-vdW-DF2": -0.38, "RPBE": -0.08}, "agreement": "The slab's 3 methods with dispersion agree on the sign, and span 0.16 eV, or 33% of r²SCAN+rVV10's value. RPBE, without dispersion, has the same sign as r²SCAN+rVV10."}, {"quantity": "reaction energy before anything leaves", "definition": "The energy of the path's end less that of the reactants apart.", "eV": {"r²SCAN+rVV10": -0.14, "CCSD(T) on a cluster": 0.06, "HSE06-D3(BJ)": 0.01, "rev-vdW-DF2": 0.07, "RPBE": 0.81, "ωB97M-V on a cluster": -0.02}}, {"quantity": "desorption energy of what leaves", "definition": "The energy of the products apart less that of the path's end. It includes the surface's relaxation afterwards, and no barrier to it was searched for. In r²SCAN+rVV10 its surface after the step lies 0.90 eV above the lowest product found, so a better way to the gas may need up to that much less.", "eV": {"r²SCAN+rVV10": 0.55, "CCSD(T) on a cluster": 0.49, "HSE06-D3(BJ)": 0.5, "rev-vdW-DF2": 0.5, "RPBE": 0.22, "ωB97M-V on a cluster": 0.52}}], "notes": ["Where two minima follow each other on the path, the saddle between them wasn't located. They can differ in conformation or in bonding."], "states": {"about": "All of these are r²SCAN+rVV10's, unless a key names another method. An atom's number is its place in the cell, and a bonded neighbour is any atom within about 1.3 times the sum of the covalent radii, which at a saddle can be a mere contact. Energies count from the surface before the step, with any arriving gas far away. An imaginary wavenumber is from DFT's curvature along a direction that the optimiser's model gave, so its size is roughly a lower limit. Stiff vibrations are the harmonic ones above 1300 cm⁻¹, of the atoms around the reacting bonds alone. A slab's gap and edges are those of the whole thin slab at its k-points, surface states and underside included, so they aren't the material's own. Where a molecule has no bound empty level, its LUMO is a state of its box. The dipole is the whole cell's, and is positive where its positive end is on top. Bader's charges are from VASP's smooth valence density, in basins that critic2 found, and in tests lay up to 0.23 e from those of our DFT code (about 6% of Si's, and 10% of H's). ", "in_order": [{"state": "the surface before the step", "is": "a minimum", "lengths_Å": {"Si81–O85": 1.62}, "stiff_vibrations_per_cm": [2562], "bonded_neighbours_Å": {"Si81": "O85 1.62, O57 1.62, O78 1.62, S111 2.13", "O85": "Si81 1.62, Si61 1.62"}, "bader_charges_e": {"Si81": 3.12, "O85": -1.62}, "gap_eV": {"r²SCAN+rVV10": 5.68, "HSE06-D3(BJ)": 6.45}, "band_edges_from_the_vacuum_eV": {"r²SCAN+rVV10": {"highest_filled": -7.3, "lowest_empty": -1.63}, "HSE06-D3(BJ)": {"highest_filled": -7.9, "lowest_empty": -1.45}}, "dipole_e_Å": -0.17, "angles_deg": {"Si81–O85–Si61": 142}}, {"state": "the first arriving gas", "is": "a molecule of HF", "lengths_Å": {"F113–H114": 0.92}, "stiff_vibrations_per_cm": [4055], "bonded_neighbours_Å": {"F113": "H114 0.92", "H114": "F113 0.92"}, "bader_charges_e": {"F113": -0.77, "H114": 0.77}, "homo_lumo_gap_eV": {"r²SCAN+rVV10": 9.72, "HSE06-D3(BJ)": 10.73}}, {"state": "the second arriving gas", "is": "a molecule of H₂O", "lengths_Å": {"O115–H116": 0.96}, "stiff_vibrations_per_cm": [1629, 3778, 3882], "bonded_neighbours_Å": {"O115": "H116 0.96, H117 0.96", "H116": "O115 0.96"}, "bader_charges_e": {"O115": -1.25, "H116": 0.62}, "homo_lumo_gap_eV": {"r²SCAN+rVV10": 7.19, "HSE06-D3(BJ)": 7.95}}, {"state": "the adsorbed complex", "is": "a minimum off the path, the lowest that was found with the gas whole, which may lie at another site", "energy_eV": -1.41, "lengths_Å": {"O115–H114": 1.37, "F113–H114": 1.03, "O115–H116": 0.97, "F113–H103": 1.65, "H117–O100": 1.76}, "stiff_vibrations_per_cm": [1343, 1649, 2249, 2555, 3421, 3735], "bonded_neighbours_Å": {"O100": "H104 0.97, Si76 1.64", "H103": "O99 0.98", "F113": "H114 1.03", "H114": "F113 1.03", "O115": "H116 0.97, H117 0.98", "H116": "O115 0.97", "H117": "O115 0.98"}, "bader_charges_e": {"O100": -1.49, "H103": 0.71, "F113": -0.81, "H114": 0.75, "O115": -1.3, "H116": 0.66, "H117": 0.7, "sum over the atoms from the gas": 0.0}, "gap_eV": {"r²SCAN+rVV10": 5.81, "HSE06-D3(BJ)": 6.59}, "dipole_e_Å": -0.29}, {"state": "the path's start", "is": "a minimum", "energy_eV": -1.23, "lengths_Å": {"Si81–F113": 3.75, "O115–H114": 1.49, "O85–H116": 2.05, "F113–H114": 0.98, "O115–H116": 0.97, "Si81–O85": 1.64}}, {"state": "saddle 1", "is": "a saddle", "energy_eV": -0.09, "lengths_Å": {"Si81–F113": 1.81, "O115–H114": 1.02, "O85–H116": 1.27, "F113–H114": 1.54, "O115–H116": 1.16, "Si81–O85": 1.74}, "angles_deg": {"H114–F113–Si81": 110, "O85–Si81–F113": 83, "F113–H114–O115": 142, "H116–O115–H114": 90, "O115–H116–O85": 163, "Si81–O85–H116": 107}, "imaginary_wavenumber_per_cm": 303, "stiff_vibrations_per_cm": [1499, 1607, 1765, 2621, 2998, 3745], "bonded_neighbours_Å": {"Si81": "O78 1.63, O57 1.71, O85 1.74, F113 1.81, S111 2.16", "O85": "Si61 1.65, Si81 1.74", "F113": "Si81 1.81", "H114": "O115 1.02", "O115": "H117 0.97, H114 1.02, H116 1.16", "H116": "O115 1.16"}, "bader_charges_e": {"Si81": 3.14, "O85": -1.56, "F113": -0.84, "H114": 0.72, "O115": -1.28, "H116": 0.67}, "gap_eV": {"r²SCAN+rVV10": 5.49, "HSE06-D3(BJ)": 6.12}, "dipole_e_Å": 0.21}, {"state": "intermediate 1", "is": "a minimum", "energy_eV": -0.13, "lengths_Å": {"Si81–F113": 1.72, "O115–H114": 0.97, "O85–H116": 1.06, "F113–H114": 1.91, "O115–H116": 1.45, "Si81–O85": 1.81}}, {"state": "intermediate 2", "is": "a minimum", "energy_eV": -0.08, "lengths_Å": {"Si81–F113": 1.67, "O115–H114": 0.97, "O85–H116": 1.03, "F113–H114": 2.5, "O115–H116": 1.52, "Si81–O85": 1.86}}, {"state": "saddle 2", "is": "a saddle", "energy_eV": 0.06, "lengths_Å": {"Si81–F113": 1.62, "O115–H114": 0.97, "O85–H116": 0.98, "F113–H114": 2.55, "O115–H116": 1.73, "Si81–O85": 2.31}, "angles_deg": {"H114–F113–Si81": 114, "O85–Si81–F113": 71, "F113–H114–O115": 115, "H116–O115–H114": 98, "O115–H116–O85": 173, "Si81–O85–H116": 103}, "stiff_vibrations_per_cm": [1633, 2681, 3330, 3700, 3793], "bonded_neighbours_Å": {"Si81": "F113 1.62, O78 1.62, O57 1.64, S111 2.16", "O85": "H116 0.98, Si61 1.62", "F113": "Si81 1.62", "H114": "O115 0.97", "O115": "H114 0.97, H117 0.97", "H116": "O85 0.98"}, "bader_charges_e": {"Si81": 3.12, "O85": -1.49, "F113": -0.85, "H114": 0.66, "O115": -1.29, "H116": 0.68}, "gap_eV": {"r²SCAN+rVV10": 5.29, "HSE06-D3(BJ)": 5.94}, "dipole_e_Å": 0.21}, {"state": "the path's end", "is": "a minimum", "energy_eV": -0.14, "lengths_Å": {"Si81–F113": 1.58, "O115–H114": 0.96, "O85–H116": 0.97, "F113–H114": 3.72, "O115–H116": 1.85, "Si81–O85": 3.09}, "stiff_vibrations_per_cm": [1625, 2515, 3587, 3649, 3825], "bonded_neighbours_Å": {"Si81": "F113 1.58, O78 1.60, O57 1.61, S111 2.12", "O85": "H116 0.97, Si61 1.61", "F113": "Si81 1.58", "H114": "O115 0.96", "O115": "H114 0.96, H117 0.97", "H116": "O85 0.97"}, "bader_charges_e": {"Si81": 3.12, "O85": -1.51, "F113": -0.84, "H114": 0.67, "O115": -1.29, "H116": 0.7}, "gap_eV": {"r²SCAN+rVV10": 5.72, "HSE06-D3(BJ)": 6.39}, "dipole_e_Å": 0.19}, {"state": "the surface after the step", "is": "a minimum", "lengths_Å": {"Si81–F113": 1.61, "O85–H116": 0.96, "Si81–O85": 3.39}, "stiff_vibrations_per_cm": [2424, 3723], "bonded_neighbours_Å": {"Si81": "O78 1.60, O57 1.61, F113 1.61, S111 2.11", "O85": "H116 0.96, Si61 1.62", "F113": "Si81 1.61", "H116": "O85 0.96"}, "bader_charges_e": {"Si81": 3.11, "O85": -1.5, "F113": -0.84, "H116": 0.7}, "gap_eV": {"r²SCAN+rVV10": 5.91, "HSE06-D3(BJ)": 6.64}, "band_edges_from_the_vacuum_eV": {"r²SCAN+rVV10": {"highest_filled": -7.39, "lowest_empty": -1.48}, "HSE06-D3(BJ)": {"highest_filled": -8.0, "lowest_empty": -1.35}}, "dipole_e_Å": -0.02}, {"state": "the leaving gas", "is": "a molecule of H₂O", "lengths_Å": {"O115–H114": 0.96}, "stiff_vibrations_per_cm": [1633, 3781, 3885], "bonded_neighbours_Å": {"H114": "O115 0.96", "O115": "H114 0.96, H117 0.96"}, "bader_charges_e": {"H114": 0.62, "O115": -1.24}, "homo_lumo_gap_eV": {"r²SCAN+rVV10": 7.2, "HSE06-D3(BJ)": 7.96}}]}, "structures": {"about": "Positions in Å of the reacting groups and the atoms that hold them, with the vacuum along +z. The minima and saddles are r²SCAN+rVV10's. The slab is periodic in its plane, so two bonded atoms may be printed a cell apart.", "saddle 1": "O57 5.33 11.31 11.78; Si61 7.48 14.03 11.81; O78 3.76 13.18 12.36; Si81 5.01 12.40 13.04; O85 6.56 13.19 12.90; S111 4.68 10.99 14.64; F113 4.80 13.54 14.44; H114 6.08 13.58 15.29; O115 7.09 13.49 15.22; H116 7.01 13.33 14.08; H117 7.32 12.64 15.63", "saddle 2": "O57 5.40 10.89 12.04; Si61 7.72 13.87 11.64; O78 4.00 13.01 12.38; Si81 4.97 11.99 13.18; O85 7.08 12.71 12.58; S111 4.07 10.75 14.70; F113 5.56 12.92 14.36; H114 7.72 12.06 15.40; O115 8.45 11.93 14.78; H116 7.63 12.40 13.33; H117 8.65 10.98 14.83", "the path's end": "O57 5.41 11.06 11.93; Si61 7.89 13.95 11.61; O78 3.65 12.86 12.46; Si81 4.80 11.96 13.11; O85 7.75 12.57 12.42; S111 4.16 10.84 14.80; F113 5.72 13.04 13.83; H114 8.67 11.57 15.56; O115 9.08 11.92 14.76; H116 8.02 12.47 13.35; H117 9.55 11.17 14.36"}, "run_times": ["relaxations with the learned potential PET-MAD and D3(BJ) (112 atoms): 74 s on 8 vCPUs (Intel Xeon).", "search for the lowest product with the learned potential PET-MAD and D3(BJ), 2 runs (114 to 117 atoms): 517 to 598 s each on 16 vCPUs (AMD EPYC).", "search for the step's paths with the learned potential PET-MAD and D3(BJ) (117 atoms): 9,297 s on 16 vCPUs (AMD EPYC).", "starts for a second search with the learned potential PET-MAD and D3(BJ) (117 atoms): 381 s on 8 vCPUs (AMD EPYC).", "searches for saddles and their ends with a learned potential, and not DFT (117 atoms): 287 s on one shared H100.", "single points on a second search's paths with the learned potential PET-MAD and D3(BJ) (117 atoms): 454 s on 4 vCPUs (AMD EPYC).", "first guesses at the step's saddles with the learned potential PET-MAD and D3(BJ) (114 atoms): 276 s on 16 vCPUs (AMD EPYC).", "relaxations with a learned potential, and not DFT (114 atoms): 46 s on one shared H100.", "checks of the proposed structures with the learned potential PET-MAD and D3(BJ) (114 atoms): 19 s on 8 vCPUs (AMD EPYC).", "search for adsorbed complexes with the learned potential PET-MAD and D3(BJ), 2 runs (117 atoms): 985 to 1,342 s each on 16 vCPUs (AMD EPYC).", "single points of a molecule or a capped cluster in HSE06-D3(BJ), ωB97M-V, r²SCAN+rVV10, in a triple-zeta basis, in PySCF, 9 runs (2 to 17 atoms): 10 to 144 s each on 8 vCPUs (AMD EPYC, Intel Xeon).", "CCSD(T) of a molecule or a capped cluster in a triple-zeta basis, with MP2 in a quadruple-zeta one, in PySCF, 4 runs (2 to 12 atoms): 6 to 138 s each on 8 vCPUs (AMD EPYC).", "CCSD(T) of a molecule or a capped cluster in a triple-zeta basis, with MP2 in a quadruple-zeta one, in PySCF, 5 runs (14 to 17 atoms): 214 to 557 s each on 16 vCPUs (AMD EPYC, Intel Xeon)."]}